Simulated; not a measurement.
{"formula": "Ba3InS4Cl", "space_group": "I4/mcm", "property": "the gap and the moments in a hybrid functional", "method": {"name": "a hybrid functional, starting from the crystal as relaxed in r²SCAN+rVV10", "program": "dft", "settings": {"hybrid": "PBE0"}, "run_in": "PBE0", "as_run": ["The DFT code calculated the crystal as relaxed in r²SCAN+rVV10, with no atom moved, in PBE0, which has 25% exact exchange at every range, with the rest of exchange and correlation from PBE."], "in_general": "Bands and any moments are made self-consistent in the hybrid from the ground state's magnetic order, with atoms held and without spin–orbit coupling. The less a crystal screens, the more exact exchange it needs. In our tests against 125 nonmagnetic solids' measured gaps, HSE06 was mostly nearer where PBE0 gave under 5 eV, which averaged 0.5 too wide. PBE0 was nearer above. Beyond 6.5 eV both fell short. The DFT code gives the levels and the moments, and our own scripts find the band edges among them."}, "notes": ["The DFT code calculated the crystal as relaxed in r²SCAN+rVV10, with no atom moved, in PBE0, which has 25% exact exchange at every range, with the rest of exchange and correlation from PBE."], "structure": {"cell": {"a": 8.335, "c": 14.435}, "sites": [["Ba", "4a", 0, 0, 0.25], ["Ba", "8h", 0.1533, 0.6533, 0], ["In", "4b", 0, 0.5, 0.25], ["S", "16l", 0.1597, 0.6597, 0.3574], ["Cl", "4c", 0, 0, 0]], "relaxed_in": "r²SCAN+rVV10", "starting_structure": "a measured one from the Crystallography Open Database"}, "values": {"band_gap_by_PBE0_in_eV": 4.56}, "notes_on_the_results": {"notes": ["Band gap (PBE0): 4.56 eV, indirect, from Γ to the zone-boundary point k = (0, 0, 1). The least direct gap is 4.70 eV, at the zone-boundary point k = (0, 0, 1). r²SCAN+rVV10's own gap is 3.26 eV, and its least direct gap is 3.37 eV. Here k is in the reciprocal axes of the conventional cell."]}, "run_times": {"this_calculation": ["PBE0 single point with band energies (18 atoms, 16 k-points, bands at 4 k-points): 82 s on 16 vCPUs (Intel Xeon)."]}}